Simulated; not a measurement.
{"formula": "Tb4Sb3", "space_group": "I-43d", "property": "dilute substitutional solute", "of": {"solute": "Mg"}, "method": {"name": "r²SCAN+rVV10 supercell, relaxed in a fixed cell and corrected for its strain", "program": "our DFT code", "known_error": "In pure non-magnetic metals, plain r²SCAN missed 22 measured heats of solution by 0.13 eV on average and up to 0.5, 32 changes of volume by 0.6 Å³ and up to 3.8, with transition metals' the worst, and 18 bindings with a vacancy by 0.07 eV and up to 0.2, and all three heats at saturation were 0.3 to 0.7 eV too high; no compound was checked."}, "notes": ["One atom of Mg took the place of one of Sb or Tb in a supercell of 56 atoms that repeats every 13.0 Å, and the atoms were relaxed in the fixed cell. Each of two unlike sites was calculated.", "No site between the atoms was calculated. Each cell was relaxed again after the Mg had been pushed 0.3 Å off its place, so that no symmetry could hold it. That gained no more than 0.02 eV. A lower form may still have been missed. Zero-point motion and the entropy of vibrations are left out. The 4f electrons of Tb are held in the core, so their moments are left out, and their number can't change.", "The values leave out spin–orbit coupling.", "The remaining notes are on the crystal's structure and ground state.", "Tb is calculated as trivalent, with its 4f electrons held in the core, so their moment and levels are left out. Its PAW file is pslibrary's, regenerated with an added f projector that was set by agreement with VASP.", "The ground state's values with spin–orbit coupling are our DFT code's without it, plus the changes that VASP finds in r²SCAN, since our DFT code can't add it with our PAW files that hold 4f electrons in the core."], "structure": {"cell": {"a": 9.162}, "sites": [["Tb", "16c", 0.0718, 0.0718, 0.0718], ["Sb", "12a", 0.375, 0, 0.25]], "relaxed_in": "r²SCAN+rVV10", "starting_structure": "a measured one from the Crystallography Open Database"}, "values": {"replaces": "Sb", "heat_of_solution_from_its_element_eV": 0.82, "chemical_potential_of_the_replaced_atom_for_that_heat_from_its_element_eV": -2.51, "heat_of_solution_at_saturation_eV": 0.86, "change_of_volume_Å3_per_solute_atom": 3.1}, "ground_state": {"method": "r²SCAN+rVV10", "program": "our DFT code", "energy_above_hull_meV_per_atom": 31, "magnetic_order_without_4f_moments": "none"}, "notes_on_the_results": {"notes": ["Its heat of solution on Sb is 0.82 eV, counted from hcp Mg (space group P6_3/mmc). By these energies the host lies above a mixture of other phases, and so can't grow in equilibrium. The conditions that those would set stand in for its growth, with a chemical potential, counted from the element at 0 K, of −2.51 eV for Sb. The heat would be 1.09 eV on Tb. At saturation the heat on Sb is 0.86 eV, with chemical potentials, counted from the elements at 0 K, of −0.04 eV for Mg and −2.51 eV for Sb, in equilibrium with solid Tb₅Sb₃ from the Materials Project, solid TbSb from the Materials Project and solid Tb₆Mg₂₃Sb (structure by analogy). That heat depends on how stable solid Tb₆Mg₂₃Sb really is, for which only a predicted structure was used. The higher the heat at saturation, the less dissolves. The host lies 31 meV per atom above its competing phases of other formulas, and is taken as level with them for the chemical potentials, which is a convention: setting them by the host and some of those phases could move a heat by many times that much.", "With the Mg on Sb, relaxing moves the nearest atoms: 8 Tb by 0.04 Å outwards. The Mg stays on the site, and as nearest neighbours has 8 Tb at 3.10 to 3.34 Å. By the cell's stress and the host's bulk modulus, each atom of Mg would swell the crystal by 3.1 Å³, or 11% of a mean atom's volume. This state has no moments, and no run started with one on the solute.", "On Tb the Mg would change the volume by −2.3 Å³, and has 6 Sb at 2.98 to 3.39 Å and 3 Tb at 3.43 Å."]}, "run_times": {"this_property": ["Choice of a supercell: 3 s on 16 vCPUs (AMD EPYC).", "Our DFT code, r²SCAN+rVV10 single point, 5 runs: from 13 s (14 atoms, 500 k-points) to 3.7 min (56 atoms, 5×5×5 k-mesh) on 16 vCPUs, summing to 7.1 min.", "Our DFT code, r²SCAN+rVV10 relaxation in a fixed cell, 6 runs (56 atoms, 16 k-points): from 30 s to 2.4 min (both of those: 5 steps) on 16 vCPUs, summing to 8.5 min.", "Together these used 4.2 vCPU-hours.", "Its runs, timed or not, include those on the perfect crystal, but not any shared ones behind its elements' energies and its competing phases."]}}